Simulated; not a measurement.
{"series": "added HBr (1/2 for each (1×1) cell), on bare (100) faces of the class: group IV", "what_changes": "the material, and with it the slab's cell and thickness", "about": "These values are gathered from the members' own records, and the series may have further members that aren't given here. A pair of members is compared in the methods that have both. The methods disagree on it if two put it in opposite orders, each by more than any stated margin, and it's otherwise too close to tell if one is within that margin. Signs are counted likewise. A percentage is null where the mean size is within the margin. Agreement between methods doesn't show that they're right.", "quantities": [{"quantity": "the mean energy of HBr(g) → HBr(surface, split or whole), in eV", "methods_and_checks": ["r²SCAN+rVV10, on the lowest structures that a search on learned potentials and DFT's relaxations found. A mean or a change counts from the starting surface. RPBE, rev-vdW-DF2 and HSE06 are single points on the r²SCAN+rVV10 structures and lattice, and of those only rev-vdW-DF2 has dispersion. The cell keeps the untreated lattice, so a modified layer can be strained. Energies have no zero-point, thermal or spin–orbit terms, and none is a barrier. Against measurements, r²SCAN+rVV10 overbound atoms on metals by a mean 12% of their bonds (28% for halogens), where RPBE erred by 5%, and its shifts of levels were off by 38%. Both missed our marks. No binding energy was checked on a semiconductor."], "members": [{"member": "bare Ge(100), with buckled dimers (p(2×2)), at 3.1 per nm²", "note": "The added atoms lie on the surface, and break none of its back bonds. Still whole: 0 of the 4 HBr.", "r²SCAN+rVV10": -2.19, "RPBE": -1.45, "rev-vdW-DF2": -1.78, "HSE06": -1.96}, {"member": "bare Si(100), with buckled dimers (p(2×2)), at 3.4 per nm²", "note": "The added atoms lie on the surface, and break none of its back bonds. Still whole: 0 of the 4 HBr.", "r²SCAN+rVV10": -3.07, "RPBE": -2.44, "rev-vdW-DF2": -2.81, "HSE06": -2.88}], "agreement": {"margin": 0.03, "all methods": {"on_each_member's_sign": {"agree": 2, "disagree": 0}, "on_each_pair's_order": {"agree": 1, "disagree": 0}}, "RPBE against r²SCAN+rVV10": {"on_each_member's_sign": {"agree": 2, "disagree": 0}, "on_each_pair's_order": {"agree": 1, "disagree": 0}, "mean_difference": 0.685, "mean_absolute_difference_as_percent_of_the_mean_size": 26.0, "mean_absolute_difference_in_changes_between_members_as_percent_of_their_mean_size": 12.5}, "rev-vdW-DF2 against r²SCAN+rVV10": {"on_each_member's_sign": {"agree": 2, "disagree": 0}, "on_each_pair's_order": {"agree": 1, "disagree": 0}, "mean_difference": 0.335, "mean_absolute_difference_as_percent_of_the_mean_size": 12.7, "mean_absolute_difference_in_changes_between_members_as_percent_of_their_mean_size": 17.0}, "HSE06 against r²SCAN+rVV10": {"on_each_member's_sign": {"agree": 2, "disagree": 0}, "on_each_pair's_order": {"agree": 1, "disagree": 0}, "mean_difference": 0.21, "mean_absolute_difference_as_percent_of_the_mean_size": 8.0, "mean_absolute_difference_in_changes_between_members_as_percent_of_their_mean_size": 4.5}}}, {"quantity": "the rise of the vacuum level over the slab's inside, in eV", "methods_and_checks": ["r²SCAN+rVV10, on the lowest structures that a search on learned potentials and DFT's relaxations found. A mean or a change counts from the starting surface. RPBE, rev-vdW-DF2 and HSE06 are single points on the r²SCAN+rVV10 structures and lattice, and of those only rev-vdW-DF2 has dispersion. The cell keeps the untreated lattice, so a modified layer can be strained. Energies have no zero-point, thermal or spin–orbit terms, and none is a barrier. Against measurements, r²SCAN+rVV10 overbound atoms on metals by a mean 12% of their bonds (28% for halogens), where RPBE erred by 5%, and its shifts of levels were off by 38%. Both missed our marks. No binding energy was checked on a semiconductor."], "members": [{"member": "bare Ge(100), with buckled dimers (p(2×2)), at 3.1 per nm²", "r²SCAN+rVV10": 0.73, "RPBE": 0.8, "rev-vdW-DF2": 0.79, "HSE06": 0.83}, {"member": "bare Si(100), with buckled dimers (p(2×2)), at 3.4 per nm²", "r²SCAN+rVV10": 0.24, "RPBE": 0.27, "rev-vdW-DF2": 0.28, "HSE06": 0.3}], "agreement": {"margin": 0.03, "all methods": {"on_each_member's_sign": {"agree": 2, "disagree": 0}, "on_each_pair's_order": {"agree": 1, "disagree": 0}}, "RPBE against r²SCAN+rVV10": {"on_each_member's_sign": {"agree": 2, "disagree": 0}, "on_each_pair's_order": {"agree": 1, "disagree": 0}, "mean_difference": 0.05, "mean_absolute_difference_as_percent_of_the_mean_size": 10.3, "mean_absolute_difference_in_changes_between_members_as_percent_of_their_mean_size": 8.2}, "rev-vdW-DF2 against r²SCAN+rVV10": {"on_each_member's_sign": {"agree": 2, "disagree": 0}, "on_each_pair's_order": {"agree": 1, "disagree": 0}, "mean_difference": 0.05, "mean_absolute_difference_as_percent_of_the_mean_size": 10.3, "mean_absolute_difference_in_changes_between_members_as_percent_of_their_mean_size": 4.1}, "HSE06 against r²SCAN+rVV10": {"on_each_member's_sign": {"agree": 2, "disagree": 0}, "on_each_pair's_order": {"agree": 1, "disagree": 0}, "mean_difference": 0.08, "mean_absolute_difference_as_percent_of_the_mean_size": 16.5, "mean_absolute_difference_in_changes_between_members_as_percent_of_their_mean_size": 8.2}}}]}